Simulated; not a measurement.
{"formula": "DyCo3B2", "space_group": "P6/mmm", "property": "magnetic ground state among collinear orders", "method": {"name": "r²SCAN", "program": "our DFT code", "known_error": "On metals of V to Ni other than oxides and halides in our tests, it told rightly whether a magnet has a net moment or is an antiferromagnet in 82 of 96, made strong magnets' net moments 14% too large on average, and gave moments to 13 of 22 that have no magnetic order. Its competing phases and elements may have used one too. Put on one zero, their energies agreed within 0.13 meV per atom in nine of ten, but about one magnetic run in fifty ended in another state."}, "notes": ["The moments are spins alone, and a site's is that within a sphere whose radius is about 0.4 of its atom's shortest bond.", "Dy is calculated as trivalent, with its 4f electrons held in the core, so their moment and levels are left out. Its PAW file is pslibrary's, regenerated with an added f projector that was set by agreement with VASP.", "r²SCAN puts the magnetic metals Cr, Fe and Co too low in energy beside many of their compounds, so one that has been made can seem unstable, most of all where that element is among its competing phases.", "r²SCAN can give a metal moments that are too large, or that the real one lacks, and can choose the wrong order."], "caution": "Some of these results are doubtful; see the notes after them.", "structure": {"cell": {"a": 5.022, "c": 2.936}, "sites": [["Dy", "1a", 0, 0, 0], ["Co", "3g", 0.5, 0, 0.5], ["B", "2c", "1/3", "2/3", 0]], "relaxed_in": "r²SCAN", "starting_structure": "a measured one from the Crystallography Open Database"}, "values": {"magnetic_order_without_4f_moments": "antiferromagnetic", "kind_of_order_is_decided_in_this_method": true, "net_moment_without_4f_moments_μB_per_formula_unit": 0.0, "site_moments_without_4f_moments_μB": {"Co": [0.61, -0.61, 0.56, -0.56]}, "list_of_orders": [{"order": "the ground state's order (spins opposed in 2/3 of the Co–Co pairs at 2.51 Å and 1/3 at 4.35 Å)", "energy_meV_per_magnetic_atom": -16.7}, {"order": "spins opposed in 2/3 of the Co–Co pairs at 2.51 Å and 2/3 at 4.35 Å", "energy_meV_per_magnetic_atom": -10.3}, {"order": "parallel spins (0.4 μB on Co)", "energy_meV_per_magnetic_atom": 0}, {"order": "no moments", "energy_meV_per_magnetic_atom": 22}]}, "ground_state": {"method": "r²SCAN", "program": "our DFT code", "energy_above_hull_meV_per_atom": 20}, "notes_on_the_results": {"notes": ["By their coarse meshes of k-points, the list's energies can be several meV off.", "Spins are opposed in 2/3 of the Co–Co pairs at 2.51 Å and in none at 2.94 Å. The spins form (110) layers 1.3 Å apart, two up and two down.", "This is the lowest state found from seven collinear starts. The list's distances and energies, per Co, are from rougher runs with fewer k-points, on the structure relaxed from parallel spins. With the two compared states relaxed and with the full k-points, this state lies 16.3 meV per Co below parallel spins."]}}